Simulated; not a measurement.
{"formula": "CeMg2P2", "space_group": "P-3m1", "property": "magnetic ground state among collinear orders", "method": {"name": "r²SCAN", "program": "dft", "known_error": "On compounds of Ce, Yb and the actinides in our tests, it told rightly whether a magnet has a net moment or is an antiferromagnet in 29 of 41, and gave moments to 30 of 43 that have no magnetic order. Its competing phases and elements may have used any of our builds. Put on one zero, their energies agreed within 0.13 meV per atom in nine of ten, but about one magnetic run in fifty ended in another state."}, "notes": ["The moments are spins alone, and a site's is that within a sphere whose radius is about 0.4 of its atom's shortest bond.", "r²SCAN leaves the 4f electron of trivalent Ce at the Fermi level, which can make an insulator a metal. A partly filled 4f shell has several states in r²SCAN, and a calculation can end in one that is up to 0.1 eV per atom above the lowest.", "r²SCAN can give a metal moments that are too large, or that the real one lacks, and can choose the wrong order.", "The moment on Ce is the spin alone, without the orbital moment, which opposes the spin and is usually larger."], "caution": "Some of these results are doubtful; see the notes after them.", "values": {"magnetic_order": "antiferromagnetic", "kind_of_order_is_decided_in_this_method": false, "net_moment_μB_per_formula_unit": 0.0, "site_moments_μB": {"Ce": [1.07, -1.07]}, "list_of_orders": [{"order": "the ground state's order (spins opposed in 2/3 of the Ce–Ce pairs at 4.23 Å, none at 7.04 Å and 2/3 at 7.33 Å)", "energy_meV_per_magnetic_atom": -77}, {"order": "spins opposed in 2/3 of the Ce–Ce pairs at 4.23 Å, all at 7.04 Å and 2/3 at 7.33 Å", "energy_meV_per_magnetic_atom": -76}, {"order": "spins opposed in 2/3 of the Ce–Ce pairs at 4.23 Å, none at 7.04 Å and 1/3 at 7.33 Å", "energy_meV_per_magnetic_atom": -72}, {"order": "spins opposed in 2/3 of the Ce–Ce pairs at 4.23 Å, all at 7.04 Å and 1/3 at 7.33 Å", "energy_meV_per_magnetic_atom": -71}, {"order": "parallel spins", "energy_meV_per_magnetic_atom": 0}]}, "structure": {"cell": {"a": 4.239, "c": 7.03}, "sites": [["Ce", "1a", 0, 0, 0], ["Mg", "2d", "1/3", "2/3", 0.3651], ["P", "2d", "1/3", "2/3", 0.7412]], "relaxed_in": "r²SCAN", "starting_structure": "a calculated one from the Alexandria database"}, "ground_state": {"method": "r²SCAN", "program": "dft", "energy_above_hull_meV_per_atom": 4}, "notes_on_the_results": {"notes": ["By their coarse meshes of k-points, the list's energies can be several meV off.", "The magnetic order is undecided, since the states that were compared may fill their orbitals differently. The values are for the one that ends lowest. Spins are opposed in 2/3 of the Ce–Ce pairs at 4.24 Å. The spins form alternating (100) layers, 3.7 Å apart.", "This is the lowest state found from seven collinear starts. The list's distances and energies, per Ce, are from rougher runs with fewer k-points, on the structure relaxed from parallel spins. With the two compared states relaxed and with the full k-points, this state lies 82 meV per Ce below parallel spins. The list leaves out further states, from −0.8 up.", "In our runs on such 4f spins, the parallel order and the best opposed one mostly lie within a few meV, so a difference this large probably comes from another filling of the 4f orbitals. So the order is in doubt."]}}